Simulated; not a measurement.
{"formula": "VRuRh6", "space_group": "P4/mmm", "property": "magnetic moments under pressure", "method": {"name": "r²SCAN, from cells of slightly less and more volume with the shape and atoms relaxed, at 0 K", "program": "dft", "known_error": "In our tests of r²SCAN on three strongly magnetic metals, the net moment's fall with pressure was within 12% of the measured one in two of them, but three times too small in YFe₂, and in 29 crystals whose d ln m/d ln V was 1 or more, another meta-GGA found no magnetic order in half, and typically differed by a factor of two in the rest."}, "notes": ["The remaining notes are on the crystal's structure and ground state.", "r²SCAN can give a metal moments that are too large, or that the real one lacks, and can choose the wrong order."], "caution": "The crystal's structure or ground state is in some doubt; see the notes after the results.", "structure": {"cell": {"a": 5.364, "c": 3.794}, "sites": [["V", "1a", 0, 0, 0], ["Ru", "1c", 0.5, 0.5, 0], ["Rh", "2f", 0, 0.5, 0], ["Rh", "4k", 0.2484, 0.2484, 0.5]], "relaxed_in": "r²SCAN", "starting_structure": "a calculated one from the Alexandria database"}, "values": {"log_moment_slope_with_log_volume": 3.67, "hydrostatic_bulk_modulus_GPa": 271}, "ground_state": {"method": "r²SCAN", "program": "dft", "energy_above_hull_meV_per_atom": 59, "magnetic_order": "ferromagnetic"}, "notes_on_the_results": {"notes": ["With 2% less and more volume (steps of 0.02 in ln V), and the shape and atoms relaxed, in the same magnetic order, the pressure changes by +5.68 and −5.18 GPa, which is a bulk modulus of 271 GPa. Each 1% of volume changes a by 0.33% and c by 0.33%.", "The integral of the spin density's size, which is 0.33 μB per atom, changes by −8.11% when squeezed and by +6.57% when stretched, so d ln m/d ln V is 3.67. The net moment changes by −0.143 and +0.093 μB per formula unit.", "The remaining notes are on the crystal's structure and ground state.", "The ground state leaves out spin–orbit coupling, which is strong on Ru, and can change or remove the moments, and with them the order and any gap."]}, "run_times": {"this_property": ["r²SCAN relaxation in a fixed cell, 5 runs (8 atoms, 784 k-points, spin-polarised): from 17 s to 31 s (both of those: 1 step) on 16 vCPUs (Intel Xeon), summing to 1.9 min."]}}